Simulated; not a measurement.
{"formula": "NiSb2F8·6H2O", "space_group": "P2_1/c", "property": "electric field gradients and quadrupole couplings", "method": {"name": "r²SCAN+U+rVV10 (U = 2.4 eV on Ni)", "program": "our DFT code", "known_error": "In our tests on 74 crystals, none a known magnet or with a U, 83 quadrupole couplings lay typically 10% from the measured ones, but small ones can be far off, and in four salts with nearly degenerate d orbitals Fe's Mössbauer splittings were mostly 1.6 to 3 times too large."}, "notes": ["The gradients are for atoms at rest. Vzz is the tensor's principal value of largest size. A coupling is the size of eQVzz/h, for the isotope's tabulated quadrupole moment Q (Stone, IAEA, INDC(NDS)-0833, 2021). A site's number counts its element's sites in the structure's order.", "Spin–orbit coupling is left out, which can move the gradients at and beside Sb. In our tests it moved some heavy elements' by next to nothing, and Bi's in Bi₂Se₃ by over half.", "The gradient at Ni is less sure than the known error says. In our repeats of gradients over 0.3 × 10²¹ V/m² that passed our other checks, our DFT code's and VASP's sizes differed by over a quarter at 17 of 48 sites of Ni and 12 of 44 of Ir, against 4% of all others.", "The gradients are those of the magnetic state, whose order, uneven filling of the orbitals or slight distortion can give a site a gradient or an asymmetry that the structure's symmetry forbids. Where it makes a site's atoms differ, the largest is given. An NQR line leaves out the hyperfine field of that order, which would split it.", "Our tests had no ²H. Where water or a CH₃, NH₃ or NH₄ group turns, a measured coupling is an average, and can be far smaller.", "The remaining notes are on the crystal's structure and ground state.", "In our tests on five chlorides and bromides, the gap in r²SCAN with a U was up to 1.5 eV too narrow. We have tested no fluoride, whose gap may be several eV too narrow.", "r²SCAN+U+rVV10 can choose the wrong magnetic order, or give one to a crystal that really has none."], "caution": "Some of these results are doubtful; see the notes after them.", "values": {"sites": {"Ni": {"Vzz_1e21_V_per_m2": -1.8, "asymmetry": 0.75, "isotope": "61Ni", "quadrupole_coupling_size_MHz": 7.04, "highest_NQR_line_MHz": 3.84}, "Sb": {"Vzz_1e21_V_per_m2": -35.7, "asymmetry": 0.05, "Vzz_axis": "along a", "isotope": "121Sb", "quadrupole_coupling_size_MHz": 469, "highest_NQR_line_MHz": 141}, "O1": {"Vzz_1e21_V_per_m2": -13.3, "asymmetry": 0.69, "isotope": "17O", "quadrupole_coupling_size_MHz": 8.22, "highest_NQR_line_MHz": 2.29}, "O2": {"Vzz_1e21_V_per_m2": -12.4, "asymmetry": 0.77, "isotope": "17O", "quadrupole_coupling_size_MHz": 7.65, "highest_NQR_line_MHz": 2.1}, "O3": {"Vzz_1e21_V_per_m2": -11.3, "asymmetry": 0.85, "isotope": "17O", "quadrupole_coupling_size_MHz": 6.99, "highest_NQR_line_MHz": 1.89}, "H1": {"Vzz_1e21_V_per_m2": 3.54, "asymmetry": 0.12, "isotope": "2H", "quadrupole_coupling_size_MHz": 0.245, "highest_NQR_line_MHz": 0.191}, "H2": {"Vzz_1e21_V_per_m2": 3.47, "asymmetry": 0.12, "isotope": "2H", "quadrupole_coupling_size_MHz": 0.24, "highest_NQR_line_MHz": 0.187}, "H3": {"Vzz_1e21_V_per_m2": 3.55, "asymmetry": 0.1, "isotope": "2H", "quadrupole_coupling_size_MHz": 0.246, "highest_NQR_line_MHz": 0.19}, "H4": {"Vzz_1e21_V_per_m2": 3.24, "asymmetry": 0.12, "isotope": "2H", "quadrupole_coupling_size_MHz": 0.224, "highest_NQR_line_MHz": 0.175}, "H5": {"Vzz_1e21_V_per_m2": 3.15, "asymmetry": 0.1, "isotope": "2H", "quadrupole_coupling_size_MHz": 0.218, "highest_NQR_line_MHz": 0.169}, "H6": {"Vzz_1e21_V_per_m2": 3.59, "asymmetry": 0.1, "isotope": "2H", "quadrupole_coupling_size_MHz": 0.248, "highest_NQR_line_MHz": 0.192}, "F1": {"Vzz_1e21_V_per_m2": 13.0, "asymmetry": 0.05}, "F2": {"Vzz_1e21_V_per_m2": 10.9, "asymmetry": 0.18}, "F3": {"Vzz_1e21_V_per_m2": 7.48, "asymmetry": 0.05}, "F4": {"Vzz_1e21_V_per_m2": 6.17, "asymmetry": 0.28}}}, "structure": {"cell": {"a": 4.841, "b": 17.904, "c": 7.407, "beta": 117.7}, "sites": [["Ni", "2a", 0, 0, 0], ["Sb", "4e", 0.3426, 0.2131, 0.4583], ["O", "4e", 0.051, 0.0692, 0.795], ["O", "4e", 0.1468, 0.5865, 0.3845], ["O", "4e", 0.4505, 0.0218, 0.2276], ["H", "4e", 0.1514, 0.5878, 0.8075], ["H", "4e", 0.1877, 0.113, 0.8364], ["H", "4e", 0.2621, 0.6275, 0.4757], ["H", "4e", 0.2882, 0.5664, 0.3347], ["H", "4e", 0.4327, 0.0548, 0.3286], ["H", "4e", 0.4497, 0.0235, 0.6965], ["F", "4e", 0.2092, 0.7178, 0.8704], ["F", "4e", 0.4159, 0.1809, 0.229], ["F", "4e", 0.435, 0.1843, 0.8594], ["F", "4e", 0.4513, 0.0969, 0.5311]], "relaxed_in": "r²SCAN+U+rVV10 (U = 2.4 eV on Ni)", "starting_structure": "a calculated one from the Materials Project"}, "ground_state": {"method": "r²SCAN+U+rVV10", "program": "our DFT code", "energy_above_hull_meV_per_atom": 0, "magnetic_order": "ferromagnetic", "kind_of_order_is_decided_in_this_method": false}, "notes_on_the_results": {"notes": ["Among the atoms of Sb, Vzz lies along 2 different directions.", "By Löwdin's projections, Sb's p orbital along the axis of Vzz holds 0.67 electrons, and the two across it 0.42 each on average. These counts move charge from anions to cations, so they compare only between sites with like neighbours, and to about 0.03 electron. In our tests such counts followed large changes of a gradient, but not always those of about 10%.", "Where the asymmetry is near 1, Vzz's sign and axis say little.", "The remaining notes are on the crystal's structure and ground state.", "The magnetic order is undecided, since the lowest states are too close to rank with confidence."]}, "run_times": {"this_property": ["Our DFT code, r²SCAN+U+rVV10 single point with electric field gradients (58 atoms, 80 k-points, spin-polarised): 92 s on 16 vCPUs (AMD EPYC).", "Our DFT code, r²SCAN+U+rVV10 single point (58 atoms, 80 k-points, spin-polarised): 4.5 min on 16 vCPUs (Intel Xeon).", "Together these used 97 vCPU-minutes."]}}